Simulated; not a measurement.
{"material": "amorphous Hf₁O₁.₂₂N₀.₅₂ on 4H-SiC", "family": "amorphous insulators on GaN and silicon carbide", "design": {"channel": "4H-SiC", "host": "Hf", "guest": "Hf", "share": 0.2, "nitrogen": 0.3}, "what": "one periodic stack of amorphous Hf₁O₁.₂₂N₀.₅₂ and 4H-SiC(0001), with two interfaces", "formula": "Hf36C120H24N22O51Si120", "method": "Quenched from the melt with the learned potential PET-MAD, and partly relaxed in r²SCAN with the channel's inner planes held. The barriers use this stack's line-up, HSE06 edges for the channel, and dielectric-dependent PBE0 edges for the vibrating glass. The channel is two mirrored halves, whose backs are capped with hydrogen and face each other across a gap.", "check_against_measurements": {"summary": "Barriers for holes were compared with 18 photoemission values from three groups, mostly of simple oxides on GaN. A change of insulator within one group's values was 0.63 eV off, against 1.03 eV for predicting no change, but among the metal oxides alone it was hardly better than predicting no change. Barriers for electrons failed the same check (1.6 eV off, no better than no change), and oxynitrides, the interface's own dipole and the other properties are unchecked.", "properties": {"barrier for holes": {"bar": "missed, with an error in a change of 0.63 eV, where 0.5 was allowed and predicting no change gives 1.03", "least_change_taken_as_resolved": "0.65 eV"}}, "failed": {"barrier for electrons": "an error in a change of 1.63 eV, against a bar of 0.50 and 1.60 for predicting no change"}}, "known_limit": "Against 12 measured cases on GaN and SiC, ten of this method's conduction edges were within about 0.8 eV, as often high as low. MgO's was about 3 eV too low, and that of an oxide of Al and Ti 1.5 eV too high. So a change in the barrier for electrons between insulators was no better than predicting none.", "caveats": ["By our own rule, a cell is partly crystallised if its cations' strongest Bragg peak is over half a perfect crystal's. Glassy ones have 0.15 to 0.4 of it, and some lie between.", "The hybrid's gaps of these glasses can miss those of real films by about 2 eV either way. Silica's is 9.9 eV against a measured 8.9 (Afanas'ev and Stesmans, 2000), and MgO's barriers on GaN are 2.3 eV for holes and 0.1 for electrons, against a measured 1.2 and 2.8 (Supardan and colleagues, 2019)."], "against_photoemission": "This very pair wasn't compared. In the check's HfO₂ on 4H-SiC, the insulator's conduction edge over the channel's valence edge is 0.23 eV above one group's measured value, and the barrier for holes is 0.57 eV above one group's measured value. Nitrogen moves the valence edge, and this design may miss by another amount.", "quench_ps": 13.8, "partly_crystallised": false, "strongest_bragg_peak_of_the_cations": 0.405, "barriers_ev": {"electrons": -0.23, "holes": 1.404}, "r2scan_gap_at_one_k_point_ev": 2.073, "largest_force_left_ev_angstrom": 0.257, "structure_from_learned_potential": {"lattice_angstrom": [[9.228, 5.328, 0.0], [-9.228, 5.328, 0.0], [0.0, 0.0, 43.843]], "sites_fractional": [["Si", 0.0027, 0.5079, 0.6263], ["Si", 0.1613, 0.8433, 0.6261], ["Si", 0.0019, 0.0093, 0.6225], ["Si", 0.1688, 0.342, 0.6268], ["Si", 0.3332, 0.6753, 0.6256], ["Si", 0.338, 0.1725, 0.6272], ["Si", 0.502, 0.5058, 0.6254], ["Si", 0.6777, 0.8375, 0.6273], ["Si", 0.4988, 0.9996, 0.6253], ["Si", 0.6685, 0.3337, 0.6249], ["Si", 0.8296, 0.6633, 0.624], ["Si", 0.836, 0.1736, 0.6262], ["C", 0.168, 0.6753, 0.6112], ["C", 0.3343, 0.0049, 0.6117], ["C", 0.1722, 0.1749, 0.6114], ["C", 0.335, 0.5068, 0.612], ["C", 0.5052, 0.8356, 0.6123], ["C", 0.5028, 0.3385, 0.6117], ["C", 0.6659, 0.6682, 0.6105], ["C", 0.8344, 0.0068, 0.6106], ["C", 0.6663, 0.1675, 0.611], ["C", 0.8337, 0.4997, 0.6107], ["C", 0.9944, 0.8366, 0.61], ["C", 0.0026, 0.3394, 0.6113], ["Si", 0.167, 0.6682, 0.5681], ["Si", 0.3334, 0.0009, 0.5682], ["Si", 0.168, 0.1685, 0.5679], ["Si", 0.3333, 0.5012, 0.5681], ["Si", 0.5011, 0.8335, 0.5684], ["Si", 0.5005, 0.3342, 0.568], ["Si", 0.6662, 0.667, 0.5677], ["Si", 0.8329, 0.001, 0.5677], ["Si", 0.6666, 0.1668, 0.5679], ["Si", 0.8334, 0.4995, 0.5676], ["Si", 0.999, 0.8336, 0.5674], ["Si", 0.0006, 0.3343, 0.5682], ["C", 0.1667, 0.5, 0.5534], ["C", 0.3333, 0.8333, 0.5534], ["C", 0.1667, 1.0, 0.5534], ["C", 0.3333, 0.3333, 0.5534], ["C", 0.5, 0.6667, 0.5534], ["C", 0.5, 0.1667, 0.5534], ["C", 0.6667, 0.5, 0.5534], ["C", 0.8333, 0.8333, 0.5534], ["C", 0.6667, 1.0, 0.5534], ["C", 0.8333, 0.3333, 0.5534], ["C", 0.0, 0.6667, 0.5534], ["C", 0.0, 0.1667, 0.5534], ["Si", 0.1667, 0.5, 0.5102], ["Si", 0.3333, 0.8333, 0.5102], ["Si", 0.1667, 1.0, 0.5102], ["Si", 0.3333, 0.3333, 0.5102], ["Si", 0.5, 0.6667, 0.5102], ["Si", 0.5, 0.1667, 0.5102], ["Si", 0.6667, 0.5, 0.5102], ["Si", 0.8333, 0.8333, 0.5102], ["Si", 0.6667, 1.0, 0.5102], ["Si", 0.8333, 0.3333, 0.5102], ["Si", 0.0, 0.6667, 0.5102], ["Si", 0.0, 0.1667, 0.5102], ["C", 0.1667, 0.6667, 0.4958], ["C", 0.3333, 0.0, 0.4958], ["C", 0.1667, 0.1667, 0.4958], ["C", 0.3333, 0.5, 0.4958], ["C", 0.5, 0.8333, 0.4958], ["C", 0.5, 0.3333, 0.4958], ["C", 0.6667, 0.6667, 0.4958], ["C", 0.8333, 0.0, 0.4958], ["C", 0.6667, 0.1667, 0.4958], ["C", 0.8333, 0.5, 0.4958], ["C", 0.0, 0.8333, 0.4958], ["C", 0.0, 0.3333, 0.4958], ["Si", 0.1667, 0.6667, 0.4528], ["Si", 0.3333, 0.0, 0.4528], ["Si", 0.1667, 0.1667, 0.4528], ["Si", 0.3333, 0.5, 0.4528], ["Si", 0.5, 0.8333, 0.4528], ["Si", 0.5, 0.3333, 0.4528], ["Si", 0.6667, 0.6667, 0.4528], ["Si", 0.8333, 0.0, 0.4528], ["Si", 0.6667, 0.1667, 0.4528], ["Si", 0.8333, 0.5, 0.4528], ["Si", 0.0, 0.8333, 0.4528], ["Si", 0.0, 0.3333, 0.4528], ["C", 1.0, 0.5, 0.4385], ["C", 0.1667, 0.8333, 0.4385], ["C", 0.0, 0.0, 0.4385], ["C", 0.1667, 0.3333, 0.4385], ["C", 0.3333, 0.6667, 0.4385], ["C", 0.3333, 0.1667, 0.4385], ["C", 0.5, 0.5, 0.4385], ["C", 0.6667, 0.8333, 0.4385], ["C", 0.5, 1.0, 0.4385], ["C", 0.6667, 0.3333, 0.4385], ["C", 0.8333, 0.6667, 0.4385], ["C", 0.8333, 0.1667, 0.4385], ["Si", 1.0, 0.5, 0.3953], ["Si", 0.1667, 0.8333, 0.3953], ["Si", 0.0, 0.0, 0.3953], ["Si", 0.1667, 0.3333, 0.3953], ["Si", 0.3333, 0.6667, 0.3953], ["Si", 0.3333, 0.1667, 0.3953], ["Si", 0.5, 0.5, 0.3953], ["Si", 0.6667, 0.8333, 0.3953], ["Si", 0.5, 1.0, 0.3953], ["Si", 0.6667, 0.3333, 0.3953], ["Si", 0.8333, 0.6667, 0.3953], ["Si", 0.8333, 0.1667, 0.3953], ["C", 0.1667, 0.6667, 0.381], ["C", 0.3333, 0.0, 0.381], ["C", 0.1667, 0.1667, 0.381], ["C", 0.3333, 0.5, 0.381], ["C", 0.5, 0.8333, 0.381], ["C", 0.5, 0.3333, 0.381], ["C", 0.6667, 0.6667, 0.381], ["C", 0.8333, 0.0, 0.381], ["C", 0.6667, 0.1667, 0.381], ["C", 0.8333, 0.5, 0.381], ["C", 0.0, 0.8333, 0.381], ["C", 0.0, 0.3333, 0.381], ["H", 0.1667, 0.6667, 0.3565], ["H", 0.3333, 0.0, 0.3565], ["H", 0.1667, 0.1667, 0.3565], ["H", 0.3333, 0.5, 0.3565], ["H", 0.5, 0.8333, 0.3565], ["H", 0.5, 0.3333, 0.3565], ["H", 0.6667, 0.6667, 0.3565], ["H", 0.8333, 0.0, 0.3565], ["H", 0.6667, 0.1667, 0.3565], ["H", 0.8333, 0.5, 0.3565], ["H", 0.0, 0.8333, 0.3565], ["H", 0.0, 0.3333, 0.3565], ["Si", 0.0005, 0.4961, 0.9991], ["Si", 0.1651, 0.8313, 0.9998], ["Si", 0.0002, 0.9939, 0.9971], ["Si", 0.1637, 0.3288, 0.9987], ["Si", 0.3339, 0.6679, 0.0], ["Si", 0.3361, 0.1689, 0.0011], ["Si", 0.5036, 0.5022, 0.0027], ["Si", 0.6652, 0.833, 0.0005], ["Si", 0.4999, 0.9977, 0.0005], ["Si", 0.6678, 0.3332, 0.002], ["Si", 0.8327, 0.6636, 0.0009], ["Si", 0.8326, 0.1674, 0.9998], ["C", 0.1658, 0.6654, 0.0137], ["C", 0.3327, 0.9987, 0.0137], ["C", 0.1644, 0.1633, 0.013], ["C", 0.3312, 0.4975, 0.0134], ["C", 0.4999, 0.8324, 0.0152], ["C", 0.5009, 0.3342, 0.0157], ["C", 0.6694, 0.6692, 0.0153], ["C", 0.8353, 0.9991, 0.0128], ["C", 0.6653, 0.1645, 0.0148], ["C", 0.8364, 0.4997, 0.0147], ["C", 0.9998, 0.8314, 0.0139], ["C", 0.001, 0.3317, 0.0143], ["Si", 0.1662, 0.6664, 0.0571], ["Si", 0.3331, 0.9995, 0.0573], ["Si", 0.1654, 0.1659, 0.0569], ["Si", 0.3322, 0.4992, 0.0572], ["Si", 0.5001, 0.8332, 0.0578], ["Si", 0.5, 0.3333, 0.0582], ["Si", 0.6675, 0.6676, 0.058], ["Si", 0.8342, 0.9999, 0.0567], ["Si", 0.6664, 0.1659, 0.0576], ["Si", 0.8345, 0.5002, 0.0576], ["Si", 0.0, 0.8333, 0.0572], ["Si", 0.0004, 0.3331, 0.0572], ["C", 0.1667, 0.5, 0.0717], ["C", 0.3333, 0.8333, 0.0717], ["C", 0.1667, 1.0, 0.0717], ["C", 0.3333, 0.3333, 0.0717], ["C", 0.5, 0.6667, 0.0717], ["C", 0.5, 0.1667, 0.0717], ["C", 0.6667, 0.5, 0.0717], ["C", 0.8333, 0.8333, 0.0717], ["C", 0.6667, 1.0, 0.0717], ["C", 0.8333, 0.3333, 0.0717], ["C", 0.0, 0.6667, 0.0717], ["C", 0.0, 0.1667, 0.0717], ["Si", 0.1667, 0.5, 0.1149], ["Si", 0.3333, 0.8333, 0.1149], ["Si", 0.1667, 1.0, 0.1149], ["Si", 0.3333, 0.3333, 0.1149], ["Si", 0.5, 0.6667, 0.1149], ["Si", 0.5, 0.1667, 0.1149], ["Si", 0.6667, 0.5, 0.1149], ["Si", 0.8333, 0.8333, 0.1149], ["Si", 0.6667, 1.0, 0.1149], ["Si", 0.8333, 0.3333, 0.1149], ["Si", 0.0, 0.6667, 0.1149], ["Si", 0.0, 0.1667, 0.1149], ["C", 0.1667, 0.6667, 0.1292], ["C", 0.3333, 0.0, 0.1292], ["C", 0.1667, 0.1667, 0.1292], ["C", 0.3333, 0.5, 0.1292], ["C", 0.5, 0.8333, 0.1292], ["C", 0.5, 0.3333, 0.1292], ["C", 0.6667, 0.6667, 0.1292], ["C", 0.8333, 0.0, 0.1292], ["C", 0.6667, 0.1667, 0.1292], ["C", 0.8333, 0.5, 0.1292], ["C", 0.0, 0.8333, 0.1292], ["C", 0.0, 0.3333, 0.1292], ["Si", 0.1667, 0.6667, 0.1723], ["Si", 0.3333, 0.0, 0.1723], ["Si", 0.1667, 0.1667, 0.1723], ["Si", 0.3333, 0.5, 0.1723], ["Si", 0.5, 0.8333, 0.1723], ["Si", 0.5, 0.3333, 0.1723], ["Si", 0.6667, 0.6667, 0.1723], ["Si", 0.8333, 0.0, 0.1723], ["Si", 0.6667, 0.1667, 0.1723], ["Si", 0.8333, 0.5, 0.1723], ["Si", 0.0, 0.8333, 0.1723], ["Si", 0.0, 0.3333, 0.1723], ["C", 1.0, 0.5, 0.1865], ["C", 0.1667, 0.8333, 0.1865], ["C", 0.0, 0.0, 0.1865], ["C", 0.1667, 0.3333, 0.1865], ["C", 0.3333, 0.6667, 0.1865], ["C", 0.3333, 0.1667, 0.1865], ["C", 0.5, 0.5, 0.1865], ["C", 0.6667, 0.8333, 0.1865], ["C", 0.5, 1.0, 0.1865], ["C", 0.6667, 0.3333, 0.1865], ["C", 0.8333, 0.6667, 0.1865], ["C", 0.8333, 0.1667, 0.1865], ["Si", 1.0, 0.5, 0.2297], ["Si", 0.1667, 0.8333, 0.2297], ["Si", 0.0, 0.0, 0.2297], ["Si", 0.1667, 0.3333, 0.2297], ["Si", 0.3333, 0.6667, 0.2297], ["Si", 0.3333, 0.1667, 0.2297], ["Si", 0.5, 0.5, 0.2297], ["Si", 0.6667, 0.8333, 0.2297], ["Si", 0.5, 1.0, 0.2297], ["Si", 0.6667, 0.3333, 0.2297], ["Si", 0.8333, 0.6667, 0.2297], ["Si", 0.8333, 0.1667, 0.2297], ["C", 0.1667, 0.6667, 0.2441], ["C", 0.3333, 0.0, 0.2441], ["C", 0.1667, 0.1667, 0.2441], ["C", 0.3333, 0.5, 0.2441], ["C", 0.5, 0.8333, 0.2441], ["C", 0.5, 0.3333, 0.2441], ["C", 0.6667, 0.6667, 0.2441], ["C", 0.8333, 0.0, 0.2441], ["C", 0.6667, 0.1667, 0.2441], ["C", 0.8333, 0.5, 0.2441], ["C", 0.0, 0.8333, 0.2441], ["C", 0.0, 0.3333, 0.2441], ["H", 0.1667, 0.6667, 0.2685], ["H", 0.3333, 0.0, 0.2685], ["H", 0.1667, 0.1667, 0.2685], ["H", 0.3333, 0.5, 0.2685], ["H", 0.5, 0.8333, 0.2685], ["H", 0.5, 0.3333, 0.2685], ["H", 0.6667, 0.6667, 0.2685], ["H", 0.8333, 0.0, 0.2685], ["H", 0.6667, 0.1667, 0.2685], ["H", 0.8333, 0.5, 0.2685], ["H", 0.0, 0.8333, 0.2685], ["H", 0.0, 0.3333, 0.2685], ["Hf", 0.3865, 0.9301, 0.8108], ["O", 0.0053, 0.0238, 0.6608], ["N", 0.7929, 0.6112, 0.9044], ["Hf", 0.2237, 0.1041, 0.8043], ["O", 0.6683, 0.3444, 0.9655], ["Hf", 0.0818, 0.8665, 0.7504], ["O", 0.5238, 0.5218, 0.9655], ["O", 0.16, 0.8278, 0.9613], ["N", 0.495, 0.9645, 0.9044], ["Hf", 0.1696, 0.1739, 0.6889], ["O", 0.0986, 0.0755, 0.8438], ["O", 0.8385, 0.1316, 0.904], ["O", 0.969, 0.7063, 0.7139], ["O", 0.2962, 0.0987, 0.9006], ["O", 0.4031, 0.758, 0.7885], ["N", 0.2334, 0.4423, 0.7845], ["O", 0.0705, 0.9934, 0.7171], ["O", 0.0705, 0.75, 0.8462], ["O", 0.0553, 0.0513, 0.7745], ["O", 0.72, 0.0797, 0.7287], ["O", 0.5784, 0.0132, 0.8452], ["Hf", 0.3543, 0.5416, 0.6918], ["O", 0.6584, 0.3184, 0.6636], ["O", 0.1308, 0.2699, 0.897], ["Hf", 0.9027, 0.0547, 0.7456], ["N", 0.8271, 0.1716, 0.961], ["O", 0.7637, 0.592, 0.8414], ["N", 0.0083, 0.519, 0.665], ["O", 0.3355, 0.7622, 0.8436], ["O", 0.6413, 0.5263, 0.7284], ["Hf", 0.6946, 0.2238, 0.7573], ["Hf", 0.6751, 0.0048, 0.9351], ["Hf", 0.9504, 0.0922, 0.8716], ["N", 0.4046, 0.2641, 0.7837], ["Hf", 0.7545, 0.7343, 0.873], ["O", 0.3438, 0.1853, 0.9641], ["Hf", 0.8942, 0.8316, 0.6843], ["N", 0.1729, 0.3526, 0.667], ["O", 0.3418, 0.3427, 0.7149], ["Hf", 0.9834, 0.3245, 0.9328], ["N", 0.8851, 0.7199, 0.7715], ["Hf", 0.3923, 0.5973, 0.8143], ["N", 0.5437, 0.5676, 0.7909], ["Hf", 0.2625, 0.2305, 0.9289], ["O", 0.2281, 0.7974, 0.7326], ["O", 0.6354, 0.7953, 0.9061], ["Hf", 0.9397, 0.6299, 0.8074], ["O", 0.1963, 0.4797, 0.8441], ["Hf", 0.6531, 0.715, 0.7548], ["N", 0.061, 0.5692, 0.7812], ["Hf", 0.3292, 0.4456, 0.875], ["O", 0.4971, 0.9849, 0.9627], ["Hf", 0.7401, 0.0434, 0.813], ["O", 0.5168, 0.6438, 0.8563], ["N", 0.8353, 0.1863, 0.6654], ["O", 0.954, 0.4786, 0.8389], ["N", 0.446, 0.6284, 0.735], ["Hf", 0.3799, 0.4157, 0.7592], ["Hf", 0.0334, 0.3883, 0.8051], ["Hf", 0.572, 0.3981, 0.8114], ["Hf", 0.251, 0.6432, 0.7546], ["O", 0.1528, 0.3148, 0.9595], ["O", 0.8286, 0.6594, 0.9631], ["Hf", 0.3171, 0.8195, 0.9322], ["Hf", 0.5134, 0.8308, 0.8723], ["O", 0.3285, 0.6811, 0.6645], ["O", 0.396, 0.3726, 0.8422], ["O", 0.1743, 0.5286, 0.7149], ["O", 0.9788, 0.4592, 0.8969], ["N", 0.3488, 0.1925, 0.6668], ["Hf", 0.6538, 0.1312, 0.6888], ["O", 0.8545, 0.3742, 0.7252], ["N", 0.745, 0.4155, 0.783], ["O", 0.8734, 0.207, 0.7793], ["O", 0.918, 0.1975, 0.8359], ["N", 0.3387, 0.0493, 0.8417], ["O", 0.0059, 0.9725, 0.9592], ["O", 0.4994, 0.5074, 0.6647], ["Hf", 0.1411, 0.6192, 0.8689], ["N", 0.4274, 0.4271, 0.9143], ["Hf", 0.4727, 0.6388, 0.9349], ["O", 0.7974, 0.8573, 0.7235], ["Hf", 0.5039, 0.1356, 0.8752], ["O", 0.8164, 0.6503, 0.6611], ["N", 0.9532, 0.9053, 0.8921], ["Hf", 0.6366, 0.45, 0.933], ["O", 0.1414, 0.7843, 0.9034], ["O", 0.5657, 0.2213, 0.7208], ["N", 0.6379, 0.3066, 0.9032], ["O", 0.7352, 0.9075, 0.7804], ["Hf", 0.1541, 0.9463, 0.8687], ["Hf", 0.7929, 0.4465, 0.8738], ["O", 0.0034, 0.4801, 0.9618], ["Hf", 0.1412, 0.7068, 0.6881], ["N", 0.215, 0.9193, 0.7882], ["Hf", 0.5192, 0.3455, 0.6911], ["O", 0.7155, 0.8376, 0.6635], ["O", 0.5809, 0.0691, 0.7895], ["N", 0.3419, 0.6792, 0.961], ["O", 0.0363, 0.2207, 0.7203], ["N", 0.3256, 0.6494, 0.8996], ["O", 0.7564, 0.9176, 0.8509], ["Hf", 0.9743, 0.7963, 0.9314], ["O", 0.6358, 0.2986, 0.8442], ["Hf", 0.8255, 0.5404, 0.742], ["Hf", 0.9913, 0.3543, 0.6912], ["O", 0.5008, 0.9925, 0.6629], ["O", 0.6521, 0.8321, 0.9624], ["N", 0.1393, 0.8559, 0.6639]]}, "structure_after_r2scan": {"lattice_angstrom": [[9.228, 5.328, 0.0], [-9.228, 5.328, 0.0], [0.0, 0.0, 43.843]], "sites_fractional": [["Si", 0.0001, 0.5023, 0.626], ["Si", 0.1613, 0.8371, 0.6258], ["Si", 0.9989, 0.0021, 0.6222], ["Si", 0.1647, 0.3347, 0.6266], ["Si", 0.3316, 0.6697, 0.6256], ["Si", 0.3347, 0.1666, 0.6265], ["Si", 0.4999, 0.501, 0.6252], ["Si", 0.6746, 0.8331, 0.6268], ["Si", 0.4968, 0.9955, 0.6247], ["Si", 0.6658, 0.3296, 0.6246], ["Si", 0.8286, 0.6603, 0.6236], ["Si", 0.8323, 0.168, 0.6256], ["C", 0.1667, 0.67, 0.611], ["C", 0.3328, 0.0004, 0.6112], ["C", 0.1686, 0.1691, 0.6112], ["C", 0.3325, 0.5014, 0.6121], ["C", 0.503, 0.8315, 0.6122], ["C", 0.5005, 0.3344, 0.6114], ["C", 0.6641, 0.6645, 0.6104], ["C", 0.8325, 0.0022, 0.6104], ["C", 0.664, 0.1639, 0.6106], ["C", 0.8317, 0.4961, 0.6106], ["C", 0.9944, 0.8321, 0.6098], ["C", 0.9999, 0.3344, 0.6111], ["Si", 0.1668, 0.6673, 0.5681], ["Si", 0.3331, 0.0002, 0.568], ["Si", 0.1673, 0.1675, 0.5678], ["Si", 0.3329, 0.5002, 0.5682], ["Si", 0.5007, 0.8327, 0.5683], ["Si", 0.5002, 0.3335, 0.5679], ["Si", 0.6658, 0.6663, 0.5676], ["Si", 0.8326, 0.0003, 0.5676], ["Si", 0.6663, 0.1662, 0.5677], ["Si", 0.833, 0.4988, 0.5676], ["Si", 0.9989, 0.8328, 0.5673], ["Si", 0.0001, 0.3335, 0.5681], ["C", 0.1667, 0.5, 0.5534], ["C", 0.3333, 0.8333, 0.5534], ["C", 0.1667, 1.0, 0.5534], ["C", 0.3333, 0.3333, 0.5534], ["C", 0.5, 0.6667, 0.5534], ["C", 0.5, 0.1667, 0.5534], ["C", 0.6667, 0.5, 0.5534], ["C", 0.8333, 0.8333, 0.5534], ["C", 0.6667, 1.0, 0.5534], ["C", 0.8333, 0.3333, 0.5534], ["C", 0.0, 0.6667, 0.5534], ["C", 0.0, 0.1667, 0.5534], ["Si", 0.1667, 0.5, 0.5102], ["Si", 0.3333, 0.8333, 0.5102], ["Si", 0.1667, 1.0, 0.5102], ["Si", 0.3333, 0.3333, 0.5102], ["Si", 0.5, 0.6667, 0.5102], ["Si", 0.5, 0.1667, 0.5102], ["Si", 0.6667, 0.5, 0.5102], ["Si", 0.8333, 0.8333, 0.5102], ["Si", 0.6667, 1.0, 0.5102], ["Si", 0.8333, 0.3333, 0.5102], ["Si", 0.0, 0.6667, 0.5102], ["Si", 0.0, 0.1667, 0.5102], ["C", 0.1667, 0.6667, 0.4958], ["C", 0.3333, 0.0, 0.4958], ["C", 0.1667, 0.1667, 0.4958], ["C", 0.3333, 0.5, 0.4958], ["C", 0.5, 0.8333, 0.4958], ["C", 0.5, 0.3333, 0.4958], ["C", 0.6667, 0.6667, 0.4958], ["C", 0.8333, 0.0, 0.4958], ["C", 0.6667, 0.1667, 0.4958], ["C", 0.8333, 0.5, 0.4958], ["C", 0.0, 0.8333, 0.4958], ["C", 0.0, 0.3333, 0.4958], ["Si", 0.1667, 0.6667, 0.4528], ["Si", 0.3333, 0.0, 0.4528], ["Si", 0.1667, 0.1667, 0.4528], ["Si", 0.3333, 0.5, 0.4528], ["Si", 0.5, 0.8333, 0.4528], ["Si", 0.5, 0.3333, 0.4528], ["Si", 0.6667, 0.6667, 0.4528], ["Si", 0.8333, 0.0, 0.4528], ["Si", 0.6667, 0.1667, 0.4528], ["Si", 0.8333, 0.5, 0.4528], ["Si", 0.0, 0.8333, 0.4528], ["Si", 0.0, 0.3333, 0.4528], ["C", 1.0, 0.5, 0.4385], ["C", 0.1667, 0.8333, 0.4385], ["C", 0.0, 0.0, 0.4385], ["C", 0.1667, 0.3333, 0.4385], ["C", 0.3333, 0.6667, 0.4385], ["C", 0.3333, 0.1667, 0.4385], ["C", 0.5, 0.5, 0.4385], ["C", 0.6667, 0.8333, 0.4385], ["C", 0.5, 1.0, 0.4385], ["C", 0.6667, 0.3333, 0.4385], ["C", 0.8333, 0.6667, 0.4385], ["C", 0.8333, 0.1667, 0.4385], ["Si", 1.0, 0.5, 0.3953], ["Si", 0.1667, 0.8333, 0.3953], ["Si", 0.0, 0.0, 0.3953], ["Si", 0.1667, 0.3333, 0.3953], ["Si", 0.3333, 0.6667, 0.3953], ["Si", 0.3333, 0.1667, 0.3953], ["Si", 0.5, 0.5, 0.3953], ["Si", 0.6667, 0.8333, 0.3953], ["Si", 0.5, 1.0, 0.3953], ["Si", 0.6667, 0.3333, 0.3953], ["Si", 0.8333, 0.6667, 0.3953], ["Si", 0.8333, 0.1667, 0.3953], ["C", 0.1667, 0.6667, 0.381], ["C", 0.3333, 0.0, 0.381], ["C", 0.1667, 0.1667, 0.381], ["C", 0.3333, 0.5, 0.381], ["C", 0.5, 0.8333, 0.381], ["C", 0.5, 0.3333, 0.381], ["C", 0.6667, 0.6667, 0.381], ["C", 0.8333, 0.0, 0.381], ["C", 0.6667, 0.1667, 0.381], ["C", 0.8333, 0.5, 0.381], ["C", 0.0, 0.8333, 0.381], ["C", 0.0, 0.3333, 0.381], ["H", 0.1667, 0.6667, 0.3565], ["H", 0.3333, 0.0, 0.3565], ["H", 0.1667, 0.1667, 0.3565], ["H", 0.3333, 0.5, 0.3565], ["H", 0.5, 0.8333, 0.3565], ["H", 0.5, 0.3333, 0.3565], ["H", 0.6667, 0.6667, 0.3565], ["H", 0.8333, 0.0, 0.3565], ["H", 0.6667, 0.1667, 0.3565], ["H", 0.8333, 0.5, 0.3565], ["H", 0.0, 0.8333, 0.3565], ["H", 0.0, 0.3333, 0.3565], ["Si", 0.0002, 0.4962, 0.9986], ["Si", 0.1621, 0.8298, 0.9994], ["Si", 0.0056, 0.9999, 0.9972], ["Si", 0.1639, 0.3303, 0.9987], ["Si", 0.3352, 0.6679, 0.9997], ["Si", 0.3396, 0.171, 0.0006], ["Si", 0.5036, 0.5013, 0.0015], ["Si", 0.668, 0.8356, 0.9999], ["Si", 0.4965, 0.9969, 0.0004], ["Si", 0.6687, 0.334, 0.0019], ["Si", 0.8322, 0.6656, 0.0015], ["Si", 0.8305, 0.1664, 0.9999], ["C", 0.1659, 0.6655, 0.0133], ["C", 0.3302, 0.9983, 0.0134], ["C", 0.1688, 0.167, 0.0131], ["C", 0.3321, 0.4978, 0.0132], ["C", 0.5009, 0.8333, 0.0149], ["C", 0.5024, 0.335, 0.0156], ["C", 0.6675, 0.6691, 0.0148], ["C", 0.8379, 0.0009, 0.0128], ["C", 0.6637, 0.164, 0.0148], ["C", 0.8369, 0.5009, 0.0146], ["C", 0.0001, 0.8338, 0.0139], ["C", 0.0001, 0.3317, 0.014], ["Si", 0.1661, 0.6663, 0.0569], ["Si", 0.3326, 0.9994, 0.0571], ["Si", 0.1663, 0.1665, 0.0569], ["Si", 0.3324, 0.4992, 0.057], ["Si", 0.5002, 0.8333, 0.0575], ["Si", 0.5002, 0.3335, 0.058], ["Si", 0.6667, 0.6674, 0.0577], ["Si", 0.8348, 0.0001, 0.0567], ["Si", 0.6659, 0.1657, 0.0576], ["Si", 0.8346, 0.5002, 0.0575], ["Si", 0.0002, 0.8339, 0.0572], ["Si", 0.0001, 0.333, 0.0571], ["C", 0.1667, 0.5, 0.0717], ["C", 0.3333, 0.8333, 0.0717], ["C", 0.1667, 1.0, 0.0717], ["C", 0.3333, 0.3333, 0.0717], ["C", 0.5, 0.6667, 0.0717], ["C", 0.5, 0.1667, 0.0717], ["C", 0.6667, 0.5, 0.0717], ["C", 0.8333, 0.8333, 0.0717], ["C", 0.6667, 1.0, 0.0717], ["C", 0.8333, 0.3333, 0.0717], ["C", 0.0, 0.6667, 0.0717], ["C", 0.0, 0.1667, 0.0717], ["Si", 0.1667, 0.5, 0.1149], ["Si", 0.3333, 0.8333, 0.1149], ["Si", 0.1667, 1.0, 0.1149], ["Si", 0.3333, 0.3333, 0.1149], ["Si", 0.5, 0.6667, 0.1149], ["Si", 0.5, 0.1667, 0.1149], ["Si", 0.6667, 0.5, 0.1149], ["Si", 0.8333, 0.8333, 0.1149], ["Si", 0.6667, 1.0, 0.1149], ["Si", 0.8333, 0.3333, 0.1149], ["Si", 0.0, 0.6667, 0.1149], ["Si", 0.0, 0.1667, 0.1149], ["C", 0.1667, 0.6667, 0.1292], ["C", 0.3333, 0.0, 0.1292], ["C", 0.1667, 0.1667, 0.1292], ["C", 0.3333, 0.5, 0.1292], ["C", 0.5, 0.8333, 0.1292], ["C", 0.5, 0.3333, 0.1292], ["C", 0.6667, 0.6667, 0.1292], ["C", 0.8333, 0.0, 0.1292], ["C", 0.6667, 0.1667, 0.1292], ["C", 0.8333, 0.5, 0.1292], ["C", 0.0, 0.8333, 0.1292], ["C", 0.0, 0.3333, 0.1292], ["Si", 0.1667, 0.6667, 0.1723], ["Si", 0.3333, 0.0, 0.1723], ["Si", 0.1667, 0.1667, 0.1723], ["Si", 0.3333, 0.5, 0.1723], ["Si", 0.5, 0.8333, 0.1723], ["Si", 0.5, 0.3333, 0.1723], ["Si", 0.6667, 0.6667, 0.1723], ["Si", 0.8333, 0.0, 0.1723], ["Si", 0.6667, 0.1667, 0.1723], ["Si", 0.8333, 0.5, 0.1723], ["Si", 0.0, 0.8333, 0.1723], ["Si", 0.0, 0.3333, 0.1723], ["C", 1.0, 0.5, 0.1865], ["C", 0.1667, 0.8333, 0.1865], ["C", 0.0, 0.0, 0.1865], ["C", 0.1667, 0.3333, 0.1865], ["C", 0.3333, 0.6667, 0.1865], ["C", 0.3333, 0.1667, 0.1865], ["C", 0.5, 0.5, 0.1865], ["C", 0.6667, 0.8333, 0.1865], ["C", 0.5, 1.0, 0.1865], ["C", 0.6667, 0.3333, 0.1865], ["C", 0.8333, 0.6667, 0.1865], ["C", 0.8333, 0.1667, 0.1865], ["Si", 1.0, 0.5, 0.2297], ["Si", 0.1667, 0.8333, 0.2297], ["Si", 0.0, 0.0, 0.2297], ["Si", 0.1667, 0.3333, 0.2297], ["Si", 0.3333, 0.6667, 0.2297], ["Si", 0.3333, 0.1667, 0.2297], ["Si", 0.5, 0.5, 0.2297], ["Si", 0.6667, 0.8333, 0.2297], ["Si", 0.5, 1.0, 0.2297], ["Si", 0.6667, 0.3333, 0.2297], ["Si", 0.8333, 0.6667, 0.2297], ["Si", 0.8333, 0.1667, 0.2297], ["C", 0.1667, 0.6667, 0.2441], ["C", 0.3333, 0.0, 0.2441], ["C", 0.1667, 0.1667, 0.2441], ["C", 0.3333, 0.5, 0.2441], ["C", 0.5, 0.8333, 0.2441], ["C", 0.5, 0.3333, 0.2441], ["C", 0.6667, 0.6667, 0.2441], ["C", 0.8333, 0.0, 0.2441], ["C", 0.6667, 0.1667, 0.2441], ["C", 0.8333, 0.5, 0.2441], ["C", 0.0, 0.8333, 0.2441], ["C", 0.0, 0.3333, 0.2441], ["H", 0.1667, 0.6667, 0.2685], ["H", 0.3333, 0.0, 0.2685], ["H", 0.1667, 0.1667, 0.2685], ["H", 0.3333, 0.5, 0.2685], ["H", 0.5, 0.8333, 0.2685], ["H", 0.5, 0.3333, 0.2685], ["H", 0.6667, 0.6667, 0.2685], ["H", 0.8333, 0.0, 0.2685], ["H", 0.6667, 0.1667, 0.2685], ["H", 0.8333, 0.5, 0.2685], ["H", 0.0, 0.8333, 0.2685], ["H", 0.0, 0.3333, 0.2685], ["Hf", 0.3647, 0.8974, 0.8106], ["O", 0.0002, 0.0085, 0.6604], ["N", 0.76, 0.5597, 0.9057], ["Hf", 0.211, 0.0866, 0.8061], ["O", 0.6714, 0.3421, 0.9654], ["Hf", 0.0671, 0.8511, 0.7517], ["O", 0.5145, 0.5071, 0.9641], ["O", 0.1488, 0.8176, 0.9608], ["N", 0.4719, 0.9218, 0.904], ["Hf", 0.1607, 0.1561, 0.689], ["O", 0.066, 0.0302, 0.8443], ["O", 0.8127, 0.0992, 0.9039], ["O", 0.9553, 0.6898, 0.7139], ["O", 0.2568, 0.0453, 0.9034], ["O", 0.3839, 0.7291, 0.7885], ["N", 0.2129, 0.4101, 0.7841], ["O", 0.0605, 0.9752, 0.7167], ["O", 0.0489, 0.7132, 0.8454], ["O", 0.0432, 0.0324, 0.7748], ["O", 0.7048, 0.0595, 0.7285], ["O", 0.5496, 0.9711, 0.8452], ["Hf", 0.3443, 0.5248, 0.6911], ["O", 0.6522, 0.311, 0.6632], ["O", 0.0985, 0.2217, 0.8972], ["Hf", 0.8868, 0.0385, 0.7467], ["N", 0.8188, 0.1684, 0.961], ["O", 0.7359, 0.5497, 0.8421], ["N", 0.0049, 0.5075, 0.6647], ["O", 0.3129, 0.7217, 0.8431], ["O", 0.632, 0.51, 0.7274], ["Hf", 0.6713, 0.1977, 0.7578], ["Hf", 0.6597, 0.9989, 0.9369], ["Hf", 0.9158, 0.046, 0.8728], ["N", 0.3915, 0.2354, 0.7818], ["Hf", 0.7201, 0.6845, 0.8752], ["O", 0.3546, 0.1884, 0.9631], ["Hf", 0.88, 0.8213, 0.6852], ["N", 0.1642, 0.337, 0.6667], ["O", 0.3318, 0.325, 0.7141], ["Hf", 0.9752, 0.314, 0.9338], ["N", 0.8731, 0.6939, 0.7719], ["Hf", 0.3669, 0.5649, 0.8146], ["N", 0.5211, 0.5351, 0.7911], ["Hf", 0.2122, 0.1679, 0.9318], ["O", 0.2092, 0.7713, 0.7344], ["O", 0.5927, 0.7253, 0.9063], ["Hf", 0.9118, 0.5902, 0.8075], ["O", 0.171, 0.4393, 0.8434], ["Hf", 0.6346, 0.6894, 0.7556], ["N", 0.0425, 0.5364, 0.7823], ["Hf", 0.2915, 0.3832, 0.8735], ["O", 0.4846, 0.982, 0.9626], ["Hf", 0.7154, 0.0093, 0.8138], ["O", 0.4804, 0.588, 0.8555], ["N", 0.8275, 0.176, 0.6648], ["O", 0.9264, 0.4369, 0.8388], ["N", 0.4306, 0.6035, 0.7354], ["Hf", 0.3616, 0.3874, 0.7592], ["Hf", 0.0132, 0.3539, 0.8054], ["Hf", 0.5513, 0.3653, 0.8111], ["Hf", 0.2295, 0.6141, 0.7549], ["O", 0.15, 0.316, 0.9596], ["O", 0.8288, 0.6694, 0.9644], ["Hf", 0.2975, 0.7972, 0.9328], ["Hf", 0.4864, 0.7845, 0.8727], ["O", 0.3259, 0.669, 0.6643], ["O", 0.3511, 0.3048, 0.8399], ["O", 0.1643, 0.5118, 0.7143], ["O", 0.9532, 0.4232, 0.8966], ["N", 0.341, 0.1822, 0.6659], ["Hf", 0.6478, 0.1208, 0.6888], ["O", 0.8393, 0.3518, 0.7245], ["N", 0.7272, 0.3902, 0.7826], ["O", 0.851, 0.178, 0.7796], ["O", 0.8942, 0.1551, 0.8363], ["N", 0.3123, 0.0113, 0.8428], ["O", 0.0339, 0.0022, 0.9588], ["O", 0.4945, 0.4977, 0.6643], ["Hf", 0.1173, 0.5798, 0.8687], ["N", 0.3874, 0.375, 0.9132], ["Hf", 0.4229, 0.5809, 0.9322], ["O", 0.784, 0.839, 0.7251], ["Hf", 0.481, 0.0911, 0.8746], ["O", 0.8165, 0.6476, 0.6606], ["N", 0.9202, 0.8579, 0.8929], ["Hf", 0.5873, 0.3902, 0.9316], ["O", 0.117, 0.7396, 0.9028], ["O", 0.5528, 0.2046, 0.7205], ["N", 0.6128, 0.2568, 0.9033], ["O", 0.7176, 0.8801, 0.7814], ["Hf", 0.1266, 0.9068, 0.8683], ["Hf", 0.766, 0.4029, 0.874], ["O", 0.0018, 0.4787, 0.961], ["Hf", 0.1305, 0.6938, 0.6889], ["N", 0.2083, 0.9085, 0.7875], ["Hf", 0.5104, 0.3318, 0.6906], ["O", 0.7104, 0.8319, 0.6632], ["O", 0.5604, 0.0412, 0.7897], ["N", 0.3403, 0.6728, 0.9607], ["O", 0.0205, 0.1987, 0.72], ["N", 0.2889, 0.6, 0.8987], ["O", 0.7191, 0.8714, 0.8526], ["Hf", 0.9518, 0.7482, 0.9293], ["O", 0.6101, 0.2578, 0.8439], ["Hf", 0.8135, 0.5203, 0.741], ["Hf", 0.9834, 0.3405, 0.6909], ["O", 0.4974, 0.9875, 0.6623], ["O", 0.6657, 0.8478, 0.9624], ["N", 0.1427, 0.8448, 0.6637]]}, "definitions": "The barrier for holes is the channel's valence edge less the insulator's, and that for electrons is the insulator's conduction edge less the channel's. By our own rule, the glass's valence edge passes over one filled level for every 20 anions, which in oxides usually puts it 0.2 to 0.7 eV under the highest, and with nitrogen can put it further. Its conduction edge passes over up to as many empty levels that are spread over fewer than ten atoms.", "run_times": ["r²SCAN and HSE06 on the channel's crystal (8 atoms): 8 s on 16 vCPUs (Intel Xeon).", "melt, quench and vibrations of the glass with PET-MAD, 6 runs (104 atoms): 945 to 2,884 s each on 4 vCPUs (AMD EPYC, Intel Xeon).", "r²SCAN relaxation of the glass in the DFT code, 6 runs (104 atoms): 218 to 362 s each on 16 vCPUs (AMD EPYC, Intel Xeon).", "levels of the glass in the DFT code, once with HSE06 and twice with dielectric-dependent PBE0, 6 runs (104 atoms): 527 to 971 s each on 16 vCPUs (AMD EPYC, Intel Xeon).", "melt and quench of the insulator on the channel with PET-MAD, 10 runs (277 atoms): 657 to 1,620 s each on 16 vCPUs (AMD EPYC, Intel Xeon).", "r²SCAN relaxation of the stack in the DFT code, 10 runs (373 atoms): 252 to 827 s each on 16 vCPUs (AMD EPYC, Intel Xeon)."]}